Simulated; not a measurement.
{"formula": "Cs2CrF6", "space_group": "Fm-3m", "property": "relaxed structure and formation energy", "method": {"name": "r²SCAN+U (U = 1 eV on Cr)", "program": "dft", "known_error": "On oxides and halides with a U in our tests, it missed measured formation enthalpies by 0.03 eV per atom and volumes by 1% on average. Its competing phases and elements may have used one too. Put on one zero, their energies agreed within 0.13 meV per atom in nine of ten, but about one magnetic run in fifty ended in another state."}, "notes": ["A learned potential took the relaxation's first steps, and DFT finished it. No distortion of lower symmetry was looked for, except any that an order of spins or orbitals brings, so the crystal may be unstable against one.", "The hull is built from a list of measured and predicted phases of these elements, in the same method. Most of those were relaxed by a learned potential and then loosely by DFT, which in a few left the potential's cell as it was.", "The energies of the metals with a U, and of O₂, F₂ and Cl₂, each have a shift that is fitted to measured formation enthalpies.", "In our tests on fluorides of Cr and Co, the method favoured the metal's higher valence by about 0.2 eV per metal atom, which bears on the energy above the hull.", "The formation energy is relative to bcc Cs, Cr's fitted energy and F₂'s fitted energy.", "In our tests on five chlorides and bromides, the gap in r²SCAN with a U was up to 1.5 eV too narrow. We have tested no fluoride, whose gap may be several eV too narrow.", "r²SCAN+U can choose the wrong magnetic order, or give one to a crystal that really has none."], "caution": "Some of these results are doubtful; see the notes after them.", "values": {"formation_energy_eV_per_atom": -2.993, "energy_above_hull_meV_per_atom": 0, "band_gap_eV": 1.23, "gap_is_direct": false, "least_direct_gap_eV": 1.27, "density_g_per_cm3": 3.99, "volume_Å3_per_atom": 19.97, "magnetic_order": "ferromagnetic", "kind_of_order_is_decided_in_this_method": false, "net_moment_μB_per_formula_unit": 2.0, "dimensions_of_bonding": 3, "is_polar": false, "nearest_neighbours_Å": {"Cr–F": 1.83, "Cs–F": 3.19}, "neighbours": {"Cs": "12 F at 3.19 Å [distorted CsF₁₂ cuboctahedron]", "Cr": "6 F at 1.83 Å [CrF₆ octahedron]", "F": "1 Cr at 1.83 Å and 4 Cs at 3.19 Å"}, "shortest_distances_of_other_pairs_Å": {"Cs–Cr": 3.88}, "lowest_mixture_of_other_formulas": [{"formula": "Cs3CrF7", "space_group": "P4/mbm", "share_of_atoms": 0.611, "formation_energy_eV_per_atom": -2.976, "structure_is_from": "the Materials Project"}, {"formula": "CsCrF5", "space_group": "Pmc2_1", "share_of_atoms": 0.389, "formation_energy_eV_per_atom": -2.895, "structure_is_by_analogy": true}], "energy_above_that_mixture_meV_per_atom": -48}, "measured": ["Measured: volume 20.40 Å³/atom (diffraction)."], "structure": {"cell": {"a": 8.959}, "sites": [["Cs", "8c", 0.25, 0.25, 0.25], ["Cr", "4a", 0, 0, 0], ["F", "24e", 0.2044, 0, 0]], "relaxed_in": "r²SCAN+U (U = 1 eV on Cr)", "before_relaxation": {"source": "a calculated one from the Materials Project", "space_group": "Fm-3m", "cell": {"a": 9.162}, "sites": [["Cs", "8c", 0.25, 0.25, 0.25], ["Cr", "4a", 0, 0, 0], ["F", "24e", 0.2045, 0, 0]]}}, "notes_on_the_results": {"notes": ["The lowest orders that were compared lie within 1 meV per magnetic atom of each other, so in this method the crystal would order only below about 10 K, if at all, unless other pairs of spins couple more strongly.", "Another structure of this formula, one built by analogy with a form of Rb₂CrF₆, in space group I4/mmm, lies 1 meV per atom below the crystal, which counts as a tie, and has nearly the same volume.", "The relaxed crystal is itself among the listed phases, one from the Materials Project, and the Materials Project or the COD lists a sample in its space group.", "The magnetic order is undecided, since the lowest states are too close to rank with confidence.", "Occupations of the d shells' natural orbitals, out of 1 for each spin, with U = 1 eV on Cr: Cr, majority 0.97 × 2, 0.33 × 2, 0.27 and minority 0.29 × 2, 0.19, 0.15 × 2.", "The electrons with a U may settle in several states, and this is the lowest that a search found in this cell. The orbitals with a U have less symmetry than the starting structure, and the atoms were free to follow.", "The band gap is indirect, from Γ to L. Both edges of the gap belong to the majority spin. The least direct gap within one spin lies at L."]}, "run_times": {"relaxation_and_ground_state": ["r²SCAN+U single point, 2 runs (9 atoms, 4×4×4 k-mesh): 6 s (spin-polarised) and 7 s (light settings) on 4 vCPUs (AMD EPYC).", "r²SCAN+U search for the lowest filling of the orbitals, 2 runs (9 atoms, 16 k-points, spin-polarised, light settings): 6 to 84 s each on 4 vCPUs (AMD EPYC).", "r²SCAN+U single point, 8 runs (spin-polarised): from 6 s (9 atoms, 3×3×3 k-mesh, light settings) to 16 s (18 atoms, 32 k-points, light settings) on 4 vCPUs (AMD EPYC), summing to 74 s.", "r²SCAN+U relaxation, 2 runs (9 atoms, 4×4×4 k-mesh, spin-polarised): 7 s (2 steps) and 15 s (6 steps) on 4 vCPUs (AMD EPYC).", "r²SCAN+U relaxation, 2 runs (spin-polarised, 2 steps): 7 s (9 atoms, 6×6×6 k-mesh) and 14 s (18 atoms, 108 k-points) on 16 vCPUs (AMD EPYC).", "r²SCAN+U single point with band energies (9 atoms, 6×6×6 k-mesh, bands at 60 k-points, spin-polarised): 10 s on 16 vCPUs (AMD EPYC).", "r²SCAN+U single point with band energies (9 atoms, 6×6×6 k-mesh, bands at 24 k-points, spin-polarised): 12 s on 4 vCPUs (AMD EPYC).", "Together these used 22 vCPU-minutes."]}}